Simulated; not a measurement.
{"formula": "BaTaP", "space_group": "P4/nmm", "property": "optical response and colour of a metal", "method": {"name": "r²SCAN+rVV10", "program": "dft", "known_error": "In our tests on 21 metals, its reflectance near 633 nm missed the measured one by 4 percentage points in the median, but by 19 to 28 in copper, TiN and AuAl₂, and in an earlier test by 38 in VN."}, "notes": ["The spectrum is that of independent particles, without local fields or spin–orbit coupling. The free electrons' damping isn't calculated, but taken as 0.1 eV. The transitions between bands are smeared by 0.1 eV, and their lifetimes, which would smooth peaks and dips, are left out.", "A reflectance is a flat surface's at normal incidence, and the colour is that of its mirror reflection in daylight. They and ε are means over polarisations. The film is free-standing and has that mean ε, and the sunlight is AM1.5G. The sphere is far smaller than the wavelength, and a value for a range is a mean over photon energy. The dip is the lowest clear local minimum from 390 to 750 nm, and its place is only rough.", "Local fields would change ε most for light polarised perpendicular to its layers.", "The lowest plasmon is taken as the first energy at which ε₁ rises through zero with an ε₂ under 2, or under 5 if that zero is sharp. The strongest peak of energy loss can lie far higher. Over 8 eV ε₁ often grazes zero, so the plasmon can be many eV wide, and another zero could have counted. Its energy hasn't been tested against measurement."], "values": {"unscreened_plasma_energy_of_free_electrons_eV": 2.59, "least_unscreened_plasma_energy_over_polarisations_eV": 1.31, "polarisation_of_plasmon_and_onset": "across c", "lowest_plasmon_eV": 11.88, "interband_onset_eV": null, "reflectance_percent": {"450 nm": 40, "550 nm": 35, "633 nm": 32, "650 nm": 32}, "permittivity_at_633_nm": {"ε1": 5.4, "ε2": 7.5}, "dip_in_reflectance": {"wavelength_nm": 630, "reflectance_percent": 32}, "interband_ε2": {"0.5 eV": 37, "0.75 eV": 26, "1 eV": 12, "1.25 eV": 9.2, "1.5 eV": 8.4, "2 eV": 7.4, "3 eV": 11, "5 eV": 6.4}, "colour_CIELAB": {"L*": 65, "a*": -1, "b*": -7, "C*": 7}, "sunlight_absorbed_by_an_opaque_piece_percent": 58, "daylight_through_a_10_nm_film_percent": 43, "width_of_hyperbolic_range_eV": 0.0, "absorption_of_a_small_sphere_in_water_um2_per_um3": {"400 to 700 nm": 15, "700 to 1350 nm": 11}, "mean_interband_ε2_from_800_to_2500_nm": 17}, "structure": {"origin_choice": 2, "cell": {"a": 3.958, "c": 10.903}, "sites": [["Ba", "2c", 0.25, 0.25, 0.2995], ["Ta", "2a", 0.75, 0.25, 0], ["P", "2c", 0.25, 0.25, 0.8455]], "relaxed_in": "r²SCAN+rVV10", "starting_structure": "a calculated one from the Alexandria database"}, "ground_state": {"method": "r²SCAN+rVV10", "program": "dft", "energy_above_hull_meV_per_atom": 131, "magnetic_order": "none"}, "notes_on_the_results": {"notes": ["The free electrons' plasma energy is 2.59 eV (3.0 across c and 1.3 along c). The plasmon is given for light polarised across c, where the crystal conducts best. That polarisation's ε₁ first rises through zero at 1.45 eV, but with an ε₂ of 6.5 that is too damped to count as a plasmon. The lowest zero that is sharp, or has little loss, is the plasmon at 11.88 eV.", "Up to 8 eV, the mean ε₂ of the transitions between bands has local peaks of 12 at 2.8 eV and 7.6 at 5.2 eV. For light polarised across c, the ε₂ of the transitions between bands is already over 1 at 0.3 eV, the lowest energy that is looked at, so no onset is given. A clear window, in which it stays under 1 just above the plasmon, is looked for only where the plasmon lies under 5 eV.", "At 633 nm, depending on the polarisation, it reflects 29% across c and 36% along c, a contrast of 7 points.", "Between 0.5 and 5 eV, a small sphere of it in water absorbs with its most prominent peak at 1.40 eV, where its cross-section for each volume is 15 μm² per μm³ and ε is −1.2 + 6.9i for the polarisation that absorbs most. By 5 eV that cross-section has risen further, to 47. The sphere's plasmon needs ε₁ near −3.5 and a small ε₂.", "From 0.3 eV, the lowest energy that is looked at, to 1.44 eV, ε₁ is negative for one polarisation and positive for another, and that is the widest of several such stretches. But to count as hyperbolic it has to be larger in size than ε₂ in both, and no such range is 0.05 eV wide. Within that stretch it comes nearest at 1.07 eV, where ε is −8.0 + 13i across c and 6.0 + 9.1i along c."]}, "run_times": {"this_property": ["r²SCAN+rVV10 single point with independent-particle optics (6 atoms, 384 k-points, 192-point k-mesh for the optics, 96 bands, k·p interpolation between the k-points): 2.1 min on 4 vCPUs (Intel Xeon)."]}}